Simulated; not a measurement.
{"formula": "Rb2Li2PaS4", "space_group": "C2/m", "property": "orbital make-up of the electronic states", "method": {"name": "r²SCAN+rVV10, with Löwdin's projections of the states", "program": "our DFT code", "known_error": "In our tests on 61 crystals, our DFT code and VASP agreed within 0.05 eV on a centre and 1 point on a share nine times in ten, but another choice of orbitals often changes a share by 10 to 60% of itself, and typically moves a centre by 0.1 eV, or by 0.3 for an early metal's d and 0.7 for a metal's p."}, "notes": ["Our DFT code projects the states on free atoms' orbitals, made orthogonal by Löwdin's method, and our own script averages over energy, so counts and shares are approximate.", "A shell's centre is the mean energy of the middle 80% of its filled states, over all its element's atoms, and its marks are the means around their 10% and 90% points. Its count includes its share of the bonds, so a formally empty shell has one too.", "Energies are from the valence-band top, and states are counted down to −12 eV, or −17 for Rb 4p, Pa 6d and S 3p. A shell may have gaps between its marks, so its centre is a mean and needn't be a level. Weight in a distant band can pull a mark far out, and the centre too.", "In reality the 5f states of Pa are much changed by spin–orbit coupling and by correlation, which are left out, so their figures are only a rough guide.", "The shares of the highest filled and the lowest empty state are means over any states that are degenerate with them. Those within 0.3 eV can differ, since a flatter band nearby can outweigh that state.", "The rest of the states lies in shells that aren't named, such as most elements' outer s, or in no orbital, as between the atoms. Most metals' empty p shells aren't projected on, so their neighbours' counts and shares take in part of that weight.", "The d shell of Pa is wide enough to take in part of the neighbours' states, so its weight in the filled states can be too high.", "These states are calculated without spin–orbit coupling, which would split Rb 4p.", "The remaining notes are on the crystal's structure and ground state.", "Few compounds of Pa have been made, so a missing competing phase is likelier than usual.", "A partly filled 5f shell has several states in r²SCAN, and a calculation can end in one that is up to 0.1 eV per atom above the lowest, with another gap and another ranking of the magnetic orders.", "r²SCAN puts the filled 5f levels of protactinium too high and the empty ones too low, so the real gap may be much wider than r²SCAN's.", "With spin–orbit coupling a gap in r²SCAN+rVV10 is usually too narrow, so it needn't be nearer the real one than the gap without.", "r²SCAN+rVV10 can choose the wrong magnetic order, or give one to a crystal that really has none."], "caution": "The crystal's structure or ground state is in some doubt; see the notes after the results.", "structure": {"cell": {"a": 14.936, "b": 4.134, "c": 7.629, "beta": 109.72}, "sites": [["Rb", "4i", 0.139, 0, 0.5636], ["Li", "4i", 0.3176, 0, 0.0123], ["Pa", "2a", 0, 0, 0], ["S", "4i", 0.1937, 0, 0.1592], ["S", "4i", 0.4819, 0, 0.2278]], "relaxed_in": "r²SCAN+rVV10", "starting_structure": "a calculated one from the Alexandria database"}, "values": {"filled_shells": {"Rb 4p": {"electrons_per_atom": 6.0, "centre_eV": -12.16, "lower_mark_eV": -12.7, "upper_mark_eV": -12.0}, "Pa 6d": {"electrons_per_atom": 2.4, "centre_eV": null, "lower_mark_eV": null, "upper_mark_eV": -3.3}, "Pa 5f": {"electrons_per_atom": 1.8, "centre_eV": -1.23, "lower_mark_eV": -3.3, "upper_mark_eV": 0.0}, "S 3p": {"electrons_per_atom": 4.9, "centre_eV": -3.31, "lower_mark_eV": -4.4, "upper_mark_eV": -2.5}}, "shares_within_0.3_eV_of_the_valence_band_top_percent": {"Pa 5f": 99, "S 3p": 1, "the rest": 1}, "shares_within_0.3_eV_of_the_conduction_band_bottom_percent": {"Pa 5f": 71, "Pa 6d": 17, "S 3p": 5, "the rest": 7}, "shares_of_the_highest_filled_state_percent": {"Pa 5f": 98, "S 3p": 1, "the rest": 1}, "shares_of_the_lowest_empty_state_percent": {"Pa 5f": 70, "Pa 6d": 20, "S 3p": 4, "the rest": 6}}, "ground_state": {"method": "r²SCAN+rVV10", "program": "our DFT code", "energy_above_hull_meV_per_atom": 0, "magnetic_order": "antiferromagnetic"}, "notes_on_the_results": {"notes": ["Part of Pa 6d lies far down, among the s bands, which pull its lower mark down to −13.3 eV, and can pull its centre too, which comes out at −5.50 eV, so neither is given as a value.", "The highest energy at which Rb 4p holds most of the states is −11.76 eV, and the next band begins 6.80 eV above that.", "The remaining notes are on the crystal's structure and ground state.", "The ground state's moments on protactinium are the spins alone, without the orbital moments that spin–orbit coupling brings. The real moments on protactinium, and their order, may be quite different, or they may vanish."]}, "run_times": {"this_property": ["Our DFT code, r²SCAN+rVV10 single point with density of states (18 atoms, 4×4×4 k-mesh, 8×8×8 k-mesh for the density of states, spin-polarised): 3.5 min on 16 vCPUs (Intel Xeon)."]}}